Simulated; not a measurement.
{"formula": "Ba3SrSb2O9", "space_group": "P-1", "property": "point defect", "of": {"defect": "F on O's site", "site": ["O", "2i", 0.4151, 0.2602, 0.5713]}, "method": {"name": "HSE06 supercell at one k-point, with the atoms held where r²SCAN left them after a search in PBEsol, and corrected for its size", "program": "VASP 6.6.1, with our DFT code for the band gap and the permittivities, and pydefect 0.10.1 for the correction"}, "notes": ["VASP then ran HSE06 on three of the defect's structures and on the perfect cell, with the atoms held. Those are the states that were stable in r²SCAN or might become so, and the hybrid hasn't tested any other charge. The valence-band top is the perfect cell's highest level, moved by r²SCAN's step from its k-point to the true top, and the gap of 5.1 eV is HSE06's by our DFT code. These values leave out spin–orbit coupling, which hardly changes the ground state's gap.", "Only the nearest neighbours are listed, so longer bonds may be left out.", "The remaining notes are on the crystal's structure and ground state.", "The gap in r²SCAN is typically 20 to 30% too narrow, by our tests."], "caution": "Some of these results are doubtful; see the notes after them.", "structure": {"cell": {"a": 6.114, "b": 6.118, "c": 15.173, "alpha": 90.17, "beta": 91.99, "gamma": 119.79}, "sites": [["Ba", "2i", 0.0115, 1.005, 0.2498], ["Ba", "2i", 0.3087, 0.6465, 0.9067], ["Ba", "2i", 0.3567, 0.6781, 0.5976], ["Sr", "1a", 0, 0, 0], ["Sr", "1b", 0, 0, 0.5], ["Sb", "2i", 0.3087, 0.6493, 0.344], ["Sb", "2i", 0.3591, 0.6874, 0.1562], ["O", "2i", 0.0542, 0.5641, 0.2346], ["O", "2i", 0.0815, 0.327, 0.3939], ["O", "2i", 0.1761, 0.8421, 0.3981], ["O", "2i", 0.1774, 0.3999, 0.0767], ["O", "2i", 0.2756, 0.908, 0.0906], ["O", "2i", 0.3131, 0.1996, 0.891], ["O", "2i", 0.4151, 0.2602, 0.5713], ["O", "2i", 0.4378, 0.486, 0.2544], ["O", "2i", 0.5151, 0.9468, 0.2612]], "relaxed_in": "r²SCAN", "starting_structure": "a measured one from the Crystallography Open Database"}, "values": {"host_band_gap_eV": 5.12, "stable_charges": [1, -1], "transition_levels": [{"charges": "+1/-1", "above_valence_band_eV": 3.49, "below_conduction_band_eV": 1.64}]}, "ground_state": {"method": "r²SCAN", "program": "our DFT code", "energy_above_hull_meV_per_atom": 0, "magnetic_order": "none"}, "notes_on_the_results": {"notes": ["Charges from +1 to −1 were calculated, in a supercell of 90 atoms whose images lie 10.6 Å apart. There, at one mean-value k-point, away from Γ, VASP relaxed 13 defect structures with PBEsol, and then, with r²SCAN, the best at each charge that the defect held. A relaxation stops, often at its first step in the second functional, once it is predicted to gain under 4 meV more in the first or 8 meV in the second, and that gain is counted. One that runs out of steps may have up to 50 meV left. The size correction (after Kumagai and Oba) uses a static permittivity of 16 to 28 by axis. Of three sites it is on the one that is lowest at a charge of +1, by 0.03 and 0.05 eV in PBEsol. Its other charges were started only there, and on another site its levels may differ. Of the nine sites that O has, only three were calculated.", "As the Fermi level rises through the gap, the defect's charge goes from +1 to −1. (+1/−1) lies 3.49 eV above the valence-band top and 1.64 eV below the conduction-band bottom. It takes more than one electron at once (negative U), and there the charge 0 lies 0.64 eV higher.", "Counting from the valence-band top, the study from r²SCAN's energies, in the same gap, has (+1/−1) at 3.48 eV.", "At a charge of +1, it has 1 Sb at 2.07 Å, 1 Sr at 2.48 Å and 1 Ba at 2.85 Å, where O had 1 Sb at 1.93 Å, 1 Sr at 2.44 Å and 1 Ba at 2.78 Å. At a charge of −1, it has 1 Sr at 2.40 Å, 2 Ba at 2.55 to 2.69 Å, 1 Sb at 2.65 Å and 3 O at 2.75 to 2.92 Å, where O had 1 Sb at 1.93 Å, 1 Sr at 2.44 Å, 1 Ba at 2.78 Å and 1 O at 2.89 Å (of which 1 Ba is now 4.32 Å away), and lies 1.5 Å off the site.", "HSE06 often makes so wide a gap too narrow, by a few tenths of an eV or, in the widest, by over 2 eV, so levels may lie further from one edge or both than is given, and one just inside the true gap may be missed."], "on_the_method": {"known_error": "Twenty donors' levels were 0.13 eV from measured ones on average, but the eight deeper than 0.1 eV were 0.3 off and the worst 1.2."}}, "run_times": {"this_property": ["Our DFT code, r²SCAN single point (30 atoms, 24 k-points): 8 s on 16 vCPUs (Intel Xeon).", "Our DFT code, HSE06 single point with band energies (30 atoms, 12 k-points, bands at 4 k-points): 5.0 min on 16 vCPUs (Intel Xeon).", "Our DFT code, r²SCAN single point with band energies (30 atoms, 50 k-points, bands at 4 k-points): 22 s on 16 vCPUs (Intel Xeon).", "Our DFT code, r²SCAN DFPT Γ-point phonons, permittivity and Born charges with their ground state (30 atoms, 24 k-points, further k-points of its own for the field's response): 2.7 min on 16 vCPUs (AMD EPYC).", "pydefect, finite-size charge corrections, 14 runs: 2 to 3 s each on 4 vCPUs, summing to 29 s.", "Its runs, timed or not, include those on the perfect crystal, and the semilocal search for the defect's structures."]}}